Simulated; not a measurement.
{"formula": "Na5OsO4N", "space_group": "Cmcm", "property": "relaxed structure and formation energy", "method": {"name": "r²SCAN", "program": "dft", "known_error": "On oxides and halides in our tests, it missed measured formation enthalpies by 0.07 eV per atom and volumes by 1% on average. Its competing phases and elements may have used any of our builds. Put on one zero, their energies agreed within 0.13 meV per atom in nine of ten, but about one magnetic run in fifty ended in another state."}, "notes": ["A learned potential took the relaxation's first steps, and DFT finished it. No distortion of lower symmetry was looked for, except any that an order of spins or orbitals brings, so the crystal may be unstable against one.", "The values with spin–orbit coupling rest on a further run, with no atom moved. All the others leave it out.", "The hull is built from a list of measured and predicted phases of these elements, in the same method. Most of those were relaxed by a learned potential and then loosely by DFT, which in a few left the potential's cell as it was.", "In our tests the cohesive energies of 22 transition metals missed by 0.4 eV per atom on average, and a compound carries its elements' errors in proportion.", "A label such as Na1 counts that element's sites, in the structure's order.", "The formation energy is relative to bcc Na, hcp Os, O₂ molecules and N₂ molecules.", "Our list of phases has no other structure of this formula, so none was compared.", "The gap in r²SCAN is typically 20 to 30% too narrow, by our tests."], "structure": {"cell": {"a": 9.698, "b": 5.797, "c": 10.642}, "sites": [["Na", "4a", 0, 0, 0], ["Na", "8e", 0.3073, 0, 0], ["Na", "8g", 0.1932, 0.1278, 0.25], ["Os", "4c", 0, 0.6895, 0.25], ["O", "16h", 0.1385, 0.1973, 0.6276], ["N", "4c", 0, 0.399, 0.25]], "relaxed_in": "r²SCAN", "before_relaxation": {"source": "a guess, made by putting other elements into another crystal's structure, and relaxing or resizing it with learned potentials", "space_group": "Cmcm", "cell": {"a": 9.703, "b": 5.807, "c": 10.685}, "sites": [["Na", "4a", 0, 0, 0], ["Na", "8e", 0.3092, 0, 0], ["Na", "8g", 0.191, 0.1277, 0.25], ["Os", "4c", 0, 0.6948, 0.25], ["O", "16h", 0.1383, 0.1982, 0.6277], ["N", "4c", 0, 0.4031, 0.25]]}}, "values": {"formation_energy_eV_per_atom": -1.303, "energy_above_hull_meV_per_atom": 0, "cohesive_energy_eV_per_atom": 4.0, "band_gap_eV": 1.22, "gap_is_direct": false, "least_direct_gap_eV": 1.31, "density_g_per_cm3": 4.25, "volume_Å3_per_atom": 13.6, "magnetic_order": "none", "formation_energy_with_spin_orbit_eV_per_atom": -1.305, "band_gap_with_spin_orbit_eV": 1.24, "least_direct_gap_with_spin_orbit_eV": 1.33, "dimensions_of_bonding": 3, "is_polar": false, "nearest_neighbours_Å": {"Os–N": 1.68, "Os–O": 1.98, "Na–O": 2.23}, "neighbours": {"Na1": "4 O at 2.23 Å [NaO₄ square, angles 74 to 106°]", "Na2": "4 O (2 at 2.28 and 2 at 2.42 Å) [NaO₄, with angles of 95, 97, 101 and 153°]", "Na3": "4 O (2 at 2.32 and 2 at 2.35 Å) and 1 N at 2.45 Å [distorted NaO₄N square pyramid; 1 more N at 3.26 Å]", "Os": "1 N at 1.68 Å and 4 O at 1.98 Å [OsNO₄ square pyramid]", "O": "1 Os at 1.98 Å and 5 Na at 2.23 to 2.42 Å", "N": "1 Os at 1.68 Å and 2 Na at 2.45 Å"}, "shortest_distances_of_other_pairs_Å": {"Na–Na": 2.98, "Na–Os": 3.0}, "lowest_mixture_of_other_formulas": [{"formula": "Na2O", "space_group": "Fm-3m", "share_of_atoms": 0.436, "formation_energy_eV_per_atom": -1.356, "structure_is_from": "the Materials Project"}, {"formula": "Na3OsO4", "space_group": "P2/c", "share_of_atoms": 0.436, "formation_energy_eV_per_atom": -1.6, "structure_is_by_analogy": true}, {"formula": "N2", "space_group": "Pa-3", "share_of_atoms": 0.091, "formation_energy_eV_per_atom": -0.016, "structure_is_from": "the Materials Project"}, {"formula": "Os", "share_of_atoms": 0.036}], "energy_above_that_mixture_meV_per_atom": -12}, "notes_on_the_results": {"notes": ["Through its 4 O, Na1 shares edges with 2 Na and 2 Os, and corners with 12 Na (Na–O–Na 94 to 172°). Through its 4 O, Na2 shares edges with 5 Na, and corners with 6 Na (Na–O–Na 93 to 153°) and 4 Os. Through its 4 O and 1 N, Na3 shares edges with 4 Na and 2 Os, and corners with 9 Na (Na–O/N–Na 93 to 172°) and 1 Os. Through its 4 O and 1 N, Os shares edges with 6 Na, and corners with 10 Na.", "The relaxed crystal is itself among the listed phases, one built by analogy with a form of Na₅MoO₄N.", "No moments survive from a start with parallel spins.", "The band gap is indirect, from a point near k = (1, 0.27, 0) to Γ. The least direct gap lies at Γ. Here k is in the reciprocal axes of the conventional cell."]}, "run_times": {"relaxation_and_ground_state": ["The learned potential PET-MAD, first guess at the structure, which DFT may not use (22 atoms): 10 s on 4 vCPUs (AMD EPYC).", "r²SCAN single point, 3 runs (22 atoms): from 11 s (24 k-points) to 26 s (144 k-points) on 4 vCPUs (Intel Xeon), summing to 63 s.", "r²SCAN relaxation (22 atoms, 32 k-points, 6 steps): 11 s on 16 vCPUs (Intel Xeon).", "r²SCAN single point with band energies (22 atoms, 32 k-points, bands at 57 k-points): 11 s on 16 vCPUs (Intel Xeon).", "r²SCAN single point with band energies (22 atoms, 32 k-points, bands at 11 k-points): 15 s on 4 vCPUs (Intel Xeon).", "r²SCAN+SOC single point with band energies (22 atoms, 24 k-points, bands at 12 k-points): 18 s on 16 vCPUs (Intel Xeon).", "Together these used 17 vCPU-minutes."]}}